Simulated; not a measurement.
{"formula": "Sr2AsN2", "space_group": "C2/m", "property": "band gap and magnetic moments under pressure", "method": {"name": "r²SCAN, from cells of slightly less and more volume with the shape and atoms relaxed, at 0 K", "program": "dft", "known_error": "In our tests of r²SCAN on nine mostly stiff crystals without moments, the gap's dE/d ln V was on average 1.0 eV from the measured one and its dE/dP 7 meV per GPa, though a soft crystal's error per GPa can be many times that, and those tests say nothing of a magnet's slopes."}, "notes": ["The remaining notes are on the crystal's structure and ground state.", "r²SCAN can choose the wrong magnetic order, or give one to a crystal that really has none."], "caution": "The crystal's structure or ground state is in some doubt; see the notes after the results.", "structure": {"cell": {"a": 8.096, "b": 4.513, "c": 6.971, "beta": 114.45}, "sites": [["Sr", "4i", 0.2434, 0, 0.7512], ["As", "2a", 0, 0, 0], ["N", "4i", 0.4361, 0, 0.5208]], "relaxed_in": "r²SCAN", "starting_structure": "a calculated one from the Alexandria database"}, "values": {"gap_slope_with_pressure_meV_per_GPa": -62.1, "gap_slope_with_log_volume_eV": 1.9, "least_direct_gap_slope_with_log_volume_eV": 1.21, "log_moment_slope_with_log_volume": 0.71, "hydrostatic_bulk_modulus_GPa": 30.6}, "ground_state": {"method": "r²SCAN", "program": "dft", "energy_above_hull_meV_per_atom": 84, "band_gap_eV": 0.08, "magnetic_order": "antiferromagnetic"}, "notes_on_the_results": {"notes": ["With 1% less and more volume (steps of 0.01 in ln V), and the shape and atoms relaxed, in the same magnetic order, the pressure changes by +0.31 and −0.30 GPa, which is a bulk modulus of 30.6 GPa. Each 1% of volume changes a by 0.14%, b by 0.27% and c by 0.45%, and the angles too.", "The r²SCAN gap changes by −19 meV when squeezed and by +19 meV when stretched, so dE/d ln V is 1.90 eV and dE/dP is −62.1 meV per GPa.", "The least direct gap changes by −12 meV when squeezed and by +12 meV when stretched, so its dE/d ln V is 1.21 eV and its dE/dP is −39.5 meV per GPa.", "The integral of the spin density's size, which is 0.18 μB per atom, changes by −0.72% when squeezed and by +0.69% when stretched, so d ln m/d ln V is 0.71.", "The remaining notes are on the crystal's structure and ground state.", "In r²SCAN, a gap as narrow as this crystal's is often half the real one, or less."]}, "run_times": {"this_property": ["r²SCAN relaxation in a fixed cell, 9 runs (10 atoms, 192 k-points, spin-polarised): from 6 s (1 step) to 41 s (5 steps) on 16 vCPUs, summing to 3.0 min.", "r²SCAN single point with band energies, 3 runs (10 atoms, 192 k-points, spin-polarised): from 8 s to 32 s (both of those: bands at 168 k-points) on 16 vCPUs, summing to 49 s.", "Together these used 61 vCPU-minutes."]}}